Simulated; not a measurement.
{"series": "Capture at the (-2/-3) level of defects on a site of Hf in Hf₀.₅Zr₀.₅O₂ in hafnia's polar orthorhombic form, with Hf and Zr in alternate (001) planes", "what_changes": "the atom that is put in", "about": "These values are gathered from the members' own records, and the series may have further members that aren't given here. A pair of members is compared in the methods that have both. The methods disagree on it if two put it in opposite orders, each by more than any stated margin, and it's otherwise too close to tell if one is within that margin. Signs are counted likewise. A percentage is null where the mean size is within the margin. Agreement between methods doesn't show that they're right.", "quantities": [{"quantity": "the level above the valence band, in eV", "methods_and_checks": ["DFT, in supercells of 120 to 224 sites, with the screened hybrid HSE06, r²SCAN with 1/ε∞ of exact exchange (DD-r²SCAN), the middle-range hybrid HISS and plain r²SCAN. Each has its own band edges and its own curves, along the line between the two charges' minima. A small v is a vacancy. HSE06's levels passed their lab check, missing 55 measured ones, mostly in Si, Ge and GaN, by 0.13 eV on average (10% of the gap), while HISS's and r²SCAN's failed it. HSE06's differences within a host missed by 0.14 eV, nearly their own mean size, its only three in oxides were about 0.4 eV too shallow, and no gate oxide or silicon nitride was checked."], "members": [{"member": "v_Hf", "note": "-3 is never the stable charge. Its own record has further notes.", "HSE06": 2.17, "DD-r²SCAN": 2.27, "HISS": 2.65}, {"member": "Co_Hf", "note": "Its own record has further notes.", "HSE06": 5.48, "DD-r²SCAN": 6.01, "HISS": 6.28, "r²SCAN": 4.25}, {"member": "Cu_Hf", "HSE06": 3.96, "DD-r²SCAN": 4.53, "r²SCAN": 3.08}, {"member": "Ga_Hf", "note": "-2 is never the stable charge. Its own record has further notes."}, {"member": "Ag_Hf", "HSE06": 2.77, "DD-r²SCAN": 3.16, "HISS": 3.34, "r²SCAN": 2.22}, {"member": "Ta_Hf", "note": "-2 is never the stable charge. Its own record has further notes.", "HSE06": 5.07, "DD-r²SCAN": 5.54, "HISS": 5.87, "r²SCAN": 4.26}, {"member": "W_Hf", "note": "-2 is never the stable charge.", "HSE06": 5.01, "DD-r²SCAN": 5.5, "HISS": 5.88, "r²SCAN": 4.13}, {"member": "Au_Hf", "note": "Its own record has further notes. In Au_Hf(-3), Au has left its site.", "HSE06": 3.3, "DD-r²SCAN": 3.74, "HISS": 4.05, "r²SCAN": 2.63}]}, {"quantity": "the mean of the two charges' relaxation energies, in eV", "methods_and_checks": ["DFT, in supercells of 120 to 224 sites, with the screened hybrid HSE06, r²SCAN with 1/ε∞ of exact exchange (DD-r²SCAN), the middle-range hybrid HISS and plain r²SCAN. Each has its own band edges and its own curves, along the line between the two charges' minima. A small v is a vacancy. These missed their lab check: 20 in HSE06, mostly in GaN, were too large by 0.17 eV on average (53% of their mean), as an offset and not a factor, though changes within a host were good to 28%."], "members": [{"member": "v_Hf", "note": "-3 is never the stable charge. Its own record has further notes. HSE06's, DD-r²SCAN's, HISS's and r²SCAN's rest on an extended curve.", "HSE06": 3.64, "DD-r²SCAN": 3.81, "HISS": 4.33, "r²SCAN": 2.92}, {"member": "Co_Hf", "note": "Its own record has further notes. HSE06's and DD-r²SCAN's rest on an extended curve. In r²SCAN the relaxation energy of Co_Hf(-3) is from a calculated point that the curves leave out, where the carrier has partly spread.", "HSE06": 1.16, "DD-r²SCAN": 1.16, "HISS": 1.16, "r²SCAN": 1.01}, {"member": "Cu_Hf", "HSE06": 1.24, "DD-r²SCAN": 1.21, "r²SCAN": 1.17}, {"member": "Ga_Hf", "note": "-2 is never the stable charge. Its own record has further notes."}, {"member": "Ag_Hf", "HSE06": 1.07, "DD-r²SCAN": 1.1, "HISS": 1.21, "r²SCAN": 0.92}, {"member": "Ta_Hf", "note": "-2 is never the stable charge. Its own record has further notes.", "HSE06": 1.13, "DD-r²SCAN": 1.17, "r²SCAN": 0.98}, {"member": "W_Hf", "note": "-2 is never the stable charge. HSE06's, DD-r²SCAN's, HISS's and r²SCAN's rest on an extended curve.", "HSE06": 1.32, "DD-r²SCAN": 1.38, "r²SCAN": 1.15}, {"member": "Au_Hf", "note": "Its own record has further notes. In Au_Hf(-3), Au has left its site.", "HSE06": 1.56, "DD-r²SCAN": 1.62, "HISS": 1.72, "r²SCAN": 1.44}]}, {"quantity": "the classical barrier to capturing an electron, in eV, where the level is in the gap and the curves give one under 2.5", "methods_and_checks": ["DFT, in supercells of 120 to 224 sites, with the screened hybrid HSE06, r²SCAN with 1/ε∞ of exact exchange (DD-r²SCAN), the middle-range hybrid HISS and plain r²SCAN. Each has its own band edges and its own curves, along the line between the two charges' minima. A small v is a vacancy. These missed their lab check: half of 16 in HSE06 were 0.12 to 2.3 eV where the measured activation energy is under 0.09, so a high one doesn't show that the real capture is slow."], "members": [{"member": "v_Hf", "note": "-3 is never the stable charge. Its own record has further notes. HSE06's, DD-r²SCAN's, HISS's and r²SCAN's rest on an extended curve.", "DD-r²SCAN": 0.05, "r²SCAN": 0.08}, {"member": "Co_Hf", "note": "Its own record has further notes. r²SCAN's rests on an extended curve."}, {"member": "Cu_Hf"}, {"member": "Ga_Hf", "note": "-2 is never the stable charge. Its own record has further notes."}, {"member": "Ag_Hf"}, {"member": "Ta_Hf", "note": "-2 is never the stable charge. Its own record has further notes. HSE06's rests on an extended curve.", "DD-r²SCAN": 0.08}, {"member": "W_Hf", "note": "-2 is never the stable charge. DD-r²SCAN's rests on an extended curve."}, {"member": "Au_Hf", "note": "Its own record has further notes. In Au_Hf(-3), Au has left its site."}]}, {"quantity": "the classical barrier to capturing a hole, in eV, where the level is in the gap and the curves give one under 2.5", "methods_and_checks": ["DFT, in supercells of 120 to 224 sites, with the screened hybrid HSE06, r²SCAN with 1/ε∞ of exact exchange (DD-r²SCAN), the middle-range hybrid HISS and plain r²SCAN. Each has its own band edges and its own curves, along the line between the two charges' minima. A small v is a vacancy. These missed their lab check: half of 16 in HSE06 were 0.12 to 2.3 eV where the measured activation energy is under 0.09, so a high one doesn't show that the real capture is slow."], "members": [{"member": "v_Hf", "note": "-3 is never the stable charge. Its own record has further notes. r²SCAN's rests on an extended curve."}, {"member": "Co_Hf", "note": "Its own record has further notes. HSE06's is over 2.5."}, {"member": "Cu_Hf", "note": "HSE06's rests on an extended curve."}, {"member": "Ga_Hf", "note": "-2 is never the stable charge. Its own record has further notes. HSE06's is over 2.5."}, {"member": "Ag_Hf", "note": "DD-r²SCAN's, HISS's and r²SCAN's rest on an extended curve."}, {"member": "Ta_Hf", "note": "-2 is never the stable charge. Its own record has further notes. HSE06's is over 2.5."}, {"member": "W_Hf", "note": "-2 is never the stable charge. HSE06's is over 2.5."}, {"member": "Au_Hf", "note": "Its own record has further notes. In Au_Hf(-3), Au has left its site."}]}]}